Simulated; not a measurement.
{"formula": "CsSb4Cl13", "space_group": "I-4", "property": "relaxed structure and formation energy", "method": {"name": "r²SCAN+rVV10", "program": "dft"}, "notes": ["A learned potential took the relaxation's first steps, and DFT finished it. No distortion of lower symmetry was looked for, except any that an order of spins or orbitals brings, so the crystal may be unstable against one.", "The values with spin–orbit coupling rest on a further run, with no atom moved. All the others leave it out.", "The hull is built from a list of measured and predicted phases of these elements, in the same method. Most of those were relaxed by a learned potential and then loosely by DFT, which in a few left the potential's cell as it was.", "A label such as Cl1 counts that element's sites, in the structure's order.", "The formation energy is relative to bcc Cs, rhombohedral Sb and Cl₂ molecules.", "Our list of phases has no other structure of this formula, so none was compared.", "The gap of a halide in r²SCAN+rVV10 is typically 25 to 35% too narrow, by our tests."], "structure": {"cell": {"a": 11.37, "c": 8.215}, "sites": [["Cs", "2a", 0, 0, 0], ["Sb", "8g", 0.0127, 0.3039, 0.4873], ["Cl", "2c", 0, 0.5, 0.25], ["Cl", "8g", 0.0618, 0.6591, 0.9089], ["Cl", "8g", 0.0913, 0.1454, 0.6577], ["Cl", "8g", 0.1315, 0.2326, 0.2703]], "relaxed_in": "r²SCAN+rVV10", "before_relaxation": {"source": "a guess, made by putting other elements into another crystal's structure, and relaxing or resizing it with learned potentials", "space_group": "I-4", "cell": {"a": 11.713, "c": 8.195}, "sites": [["Cs", "2a", 0, 0, 0], ["Sb", "8g", 0.0151, 0.3047, 0.4842], ["Cl", "2c", 0, 0.5, 0.25], ["Cl", "8g", 0.0671, 0.6566, 0.9086], ["Cl", "8g", 0.0875, 0.1496, 0.6561], ["Cl", "8g", 0.1286, 0.234, 0.2655]]}}, "values": {"formation_energy_eV_per_atom": -1.262, "energy_above_hull_meV_per_atom": 0, "cohesive_energy_eV_per_atom": 2.87, "band_gap_eV": 4.05, "gap_is_direct": false, "least_direct_gap_eV": 4.12, "density_g_per_cm3": 3.38, "volume_Å3_per_atom": 29.5, "magnetic_order": "none", "formation_energy_with_spin_orbit_eV_per_atom": -1.255, "band_gap_with_spin_orbit_eV": 3.96, "least_direct_gap_with_spin_orbit_eV": 3.96, "dimensions_of_bonding": 3, "is_polar": false, "nearest_neighbours_Å": {"Sb–Cl": 2.38, "Cs–Cl": 3.42}, "neighbours": {"Cs": "12 Cl (4 at 3.42, 4 at 3.76 and 4 at 4.01 Å)", "Sb": "5 Cl (3 at 2.38 to 2.45 and 2 at 2.97 to 3.24 Å) [SbCl₃ trigonal pyramid; 2 more Cl at 3.59 to 3.63 Å]", "Cl1": "4 Sb at 2.97 Å", "Cl2": "1 Sb at 2.41 Å and 1 Cs at 4.01 Å", "Cl3": "2 Sb at 2.45 and 3.24 Å and 1 Cs at 3.42 Å", "Cl4": "1 Sb at 2.38 Å and 1 Cs at 3.76 Å"}, "lowest_mixture_of_other_formulas": [{"formula": "SbCl3", "space_group": "Pnma", "share_of_atoms": 0.741, "formation_energy_eV_per_atom": -1.099, "structure_is_from": "the Materials Project"}, {"formula": "Cs3Sb2Cl9", "space_group": "P-3m1", "share_of_atoms": 0.259, "formation_energy_eV_per_atom": -1.716, "structure_is_from": "the Materials Project"}], "energy_above_that_mixture_meV_per_atom": -3}, "notes_on_the_results": {"notes": ["Through its 5 Cl, Sb shares corners with 5 Sb (Sb–Cl–Sb 98 to 118°). That count leaves out Cs.", "The relaxed crystal is itself among the listed phases, one built by analogy with a form of KSb₄F₁₃.", "No moments survive from a start with parallel spins.", "The band gap is indirect, from the zone-boundary point k = (0.5, 0, 0.5) to a point near k = (0, 0, 0.43). At their nearest, the two edges' k-points lie 0.28 Å⁻¹ apart. The least direct gap lies at the zone-boundary point k = (1, 0, 0). Here k is in the reciprocal axes of the conventional cell."], "on_the_method": {"known_error": "On compounds with a large volume per atom in our tests, it missed measured formation enthalpies by 0.06 eV per atom and volumes by 1.7% on average. Its competing phases and elements may have used any of our builds. Put on one zero, their energies agreed within 0.13 meV per atom in nine of ten, but about one magnetic run in fifty ended in another state."}}, "run_times": {"relaxation_and_ground_state": ["The learned potential PET-MAD, first guess at the structure, which DFT may not use (18 atoms): 9 s on 4 vCPUs (Intel Xeon).", "r²SCAN+rVV10 single point (18 atoms, 3×3×3 k-mesh, spin-polarised): 10 s on 16 vCPUs (Intel Xeon).", "r²SCAN+rVV10 single point (18 atoms, 3×3×3 k-mesh): 20 s on 4 vCPUs (Intel Xeon).", "r²SCAN+rVV10 relaxation, 2 runs (18 atoms): 12 s (3×3×3 k-mesh, 9 steps) and 23 s (96 k-points, 2 steps) on 16 vCPUs.", "r²SCAN+rVV10 single point with band energies, 3 runs (18 atoms, 3×3×3 k-mesh): from 20 s (bands at 28 k-points) to 32 s (bands at 30 k-points) on 16 vCPUs (Intel Xeon), summing to 74 s.", "r²SCAN+rVV10+SOC single point with band energies (18 atoms, 3×3×3 k-mesh, bands at 8 k-points): 45 s on 16 vCPUs (Intel Xeon).", "Together these used 46 vCPU-minutes."]}}